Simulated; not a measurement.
{"defect": "a dangling bond on Ga, backed by three N", "passivant": "NH₂", "place": "0.8 Å into the GaN from interface 1, the Ga face, (0001), of GaN under Al₂SiO₅", "stack": "Al₂SiO₅ on GaN(0001)", "series": ["one dangling bond's passivants (at H165, a dangling bond on Ga, backed by three N) in a stack of Al₂SiO₅ on GaN(0001), by the passivant"], "model": "The clean cell has 275 atoms and is 11.5 × 11.5 Å in the plane. It repeats 13 Å of GaN and 11 Å of amorphous Al₂SiO₅, with no vacuum. The cell is a periodic stack of 13 Å of GaN(0001), at its own r²SCAN lattice in the plane, and 11 Å of amorphous Al₂SiO₅, of about 2.8 g/cm³. The channel's two faces have 14 Ga–O, 7 N–Al, 5 N–Si, 3 N–H and 1 Ga–H bonds. The film has just enough oxygen to close every shell. The learned potentials NEP89 and PET-MAD melted the film and cooled it over about 110 ps, with restraints that kept the faces' chosen bonds, the layers and a small dipole, and kept it from crystallising. It was chosen from several such quenches for a clean gap and a weak field in the channel, in r²SCAN. r²SCAN made and undid 12 defects in it, to let it settle, and relaxed its atoms and its period. A real interface has many local structures, and this is only one model.", "method": "Plane-wave PAW DFT in our DFT code, with waves that fade out about a cutoff of 510 eV and end at 561, the one k-point (¼, ¼, ¼) and 0.01 eV of Gaussian smearing. The meta-GGA r²SCAN and the screened hybrid HSE06 each relaxed all the atoms, at a fixed lattice. The learned potential PET-MAD, which knows no charge, relaxed 12 starts of the bare defect and 64 with the passivant, and proposed their forms. Rough neutral single points, and then the relaxed states' orbitals, suggested which charges could be stable with the Fermi level between about -0.8 and 4.8 eV on HSE06's scale below. No charge past ±4 was tried, nor past ±2 in a cell that differs from the clean one only by an O atom or an added H. r²SCAN relaxed the likeliest forms, and any that were built by rule, with the charge +1, 0 or −1 when bare and +4, +3, +2, +1 or 0 with the passivant. In each charge that the passivated one held, it also relaxed any new form among the lowest two that another learned potential found from those forms and 32 or more distortions. For the passivated defect that search had two rounds, whose starts and forms are counted together, repeats included. The second had more and other distortions, and handed up to twice as many forms to r²SCAN. HSE06 relaxed the lowest of them, and further starts. Each charge's lowest state was then solved again with a free spin and a search for lower electronic states. A charge counts only if it stays at the defect, and its periodic images are removed by this study's own solution of Komsa and Pasquarello's model for layered dielectrics. The single points are only of the charges that HSE06 holds. So small a cell can't show a shallow level. A layer's band edges are calculated apart, in the same functional on a k-mesh, and lined up by the potential at its inner atoms. They are the bulk material's, and lack a thin layer's confinement, though a monolayer's are those of the lone sheet. A crystal's have r²SCAN's shift from spin–orbit coupling, which nothing else has, and a glass's lie in the tails of its bands. No energy has vibrations or temperature.", "known_errors": "Against 10 measured activation energies of H₂'s reaction with dangling bonds and of the H's loss, with zero-point terms, HSE06 was 0.35 eV off on average (16% of their size). That missed our marks, but beat predicting no change between like cases. The others' mean misses were: HISS 0.36 eV (17%), r²SCAN 0.39 eV (18%). At the Si and Ge of a channel, its barriers counted from H₂ in the gas were on average 0.33 eV too low (21%), and its energies to free an H atom 0.48 eV too high (18%). Some of the measured barriers count from H₂ dissolved in the oxide, which could move that first error by 0.1 eV (6%) either way. Those are all in Si, SiGe, SiC or SiO₂, and no other material's, passivant's or step's energy was checked. r²SCAN's anharmonic X–H stretches were on average 2.6% from 12 measured ones, some of them on free surfaces. That failed our check, as it did no better between like cases than predicting no change. Against 10 measured levels of dangling bonds at Si and SiC under SiO₂, HSE06 was 0.58 eV off on average (28% of the gap). That failed our check, as it did no better between like cases than predicting no change. On Si its +1/0 levels were on average 0.31 eV too low (28%), and its 0/−1 levels 0.13 eV too high (12%). On SiC those of a C adatom over a second-layer C, which may not be the measured centre, were 2.01 eV too high (62%). On the hollow site, which was tried afterwards, its +1/0 level was 0.43 eV too low (13%), and its 0/−1 level 0.92 eV too high (28%). Against 46 measured levels of main-group defects in bulk crystals, placed in the middle of such stacks' channels, HSE06 gave a value for 43, and was 0.13 eV off on average (7% of the gap). That missed our marks, but beat predicting no change between like cases. Against 24 measured levels of transition metals placed likewise, HSE06 was 0.18 eV off on average (13% of the gap). That passed our check. Against 9 measured levels in insulators, which are less surely assigned, HSE06 gave a value for 7, and was 0.54 eV off on average (8% of the insulator's calculated gap), mostly too low. That missed our marks, but beat predicting no change between like cases. Against 36 measured valence offsets at insulators, HSE06 was 0.73 eV off on average (36% of their size), mostly too low. That missed our marks, but beat predicting no change between like cases. HSE06's isotropic hyperfine couplings were a median of 22% from 9 measured ones. That missed our marks, but beat predicting no change between like cases. A 4×4 k-mesh moved r²SCAN's formation energies of seven defects by up to 0.03 eV (about 1%) in a stack on Si that is 12 Å wide, and a Si vacancy's by 0.18 eV (about 5%) in one of 11 Å. The search for forms had one round unless the method says two, and it can miss a lower one, above all in a glass. After one round, a harder search put some charge over 0.1 eV lower in r²SCAN in 18 of 70 random defects, by 0.55 eV on average (19% of those formation energies) and up to 1.3. After two, a third round did so in 8 of 50 others, by 0.47 eV on average (23% of those formation energies) and up to 1.0. A state with fewer than two unpaired electrons had our DFT code's light search for lower electronic states, and its standard one lowered none of 180 such states. In 139 defects, VASP's r²SCAN levels on the same structures differed by 0.02 eV on average (0.8% of the first layer's HSE06 gap). In 73 cases drawn at random, a wider search from another seed found a passivated form over 0.1 eV lower in r²SCAN for 21, by up to 3.44 eV (74% of its binding energy). In 69 cases, VASP's r²SCAN binding energy on the same structures differed by 0.03 eV on average (0.5%).", "notes": ["The stack was built round an H atom at this site, so a larger passivant may have less room than one that was there as the insulator grew.", "In each charge the search preferred forms in which the passivant stays as a cap on that atom. One with other bonds can be lower.", "In HSE06 the passivant isn't only a cap, as it also bonds to other atoms: in charge +2, N134; in charge 0, Al170. Such a charge's energies aren't those of one bond.", "Bare: At a level outside the gap of GaN, one of the two charges would in time give its carrier to those bands. It stays at the defect here, since this thin cell's gap is wider or its own atoms hold it.", "With the passivant: The defect may have further levels in its own layer's wider gap, since a charge whose orbital lies in the bands of GaN can't be kept on it here.", "With the passivant: In charge +1 it lies 0.3 Å into the amorphous Al₂SiO₅ from interface 1, the Ga face, (0001), of GaN under Al₂SiO₅.", "With the passivant: In charge 0 it lies 0.4 Å into the amorphous Al₂SiO₅ from interface 1, the Ga face, (0001), of GaN under Al₂SiO₅."], "conventions": "Edges, levels and orbitals count from each functional's own valence edge of GaN, where that layer comes nearest to the bare defect. A built-in field makes that edge vary with depth, which moves any energy that changes the charge. A binding energy is what it takes to remove the passivant, and a reaction energy is negative where passivation gives energy off. An energy at an edge or at mid-gap has the Fermi level there in GaN, and each defect in its lowest held charge. Atoms keep their numbers in the clean stack, added ones follow those, and z runs across the layers. Each near atom is at its periodic image nearest the defect, so a bond may cross the cell's edge. An IAO charge is an atom's charge in our DFT code's intrinsic atomic orbitals.", "band_edges_eV": {"HSE06": {"GaN": {"valence": 0.0, "conduction": 3.21}, "amorphous Al₂SiO₅": {"valence": -0.78, "conduction": 4.93}}, "HISS": {"GaN": {"valence": 0.0, "conduction": 4.06}, "amorphous Al₂SiO₅": {"valence": -1.03, "conduction": 5.73}}, "TASK": {"GaN": {"valence": 0.0, "conduction": 3.11}, "amorphous Al₂SiO₅": {"valence": -0.62, "conduction": 5.9}}, "r²SCAN": {"GaN": {"valence": 0.0, "conduction": 2.36}, "amorphous Al₂SiO₅": {"valence": -0.51, "conduction": 4.11}}, "G₀W₀ from HSE06, in the bulk crystal, on HSE06's scale, with no like correction to the defect's levels": {"known_error": "G₀W₀'s edges aren't shown to be better than the hybrids'. It has no vertex terms or vibrations, its gap of Si is 1.41 eV, or 26% over the 1.12 measured at room temperature, and a start from r²SCAN made seven crystals' gaps 6 to 15% narrower.", "GaN": {"valence": -0.8, "conduction": 3.11}}}, "binding_energy_eV": {"against a free NH₂ radical": {"with both in charge +1": {"HSE06": 0.16, "HISS": 0.24, "r²SCAN": 0.47}, "with both in charge 0": {"HSE06": 2.74, "HISS": 2.86, "r²SCAN": 2.81}, "at the valence edge": {"HSE06": 1.35, "HISS": 1.77, "r²SCAN": 0.86}, "at mid-gap": {"HSE06": 1.42, "HISS": 1.48, "r²SCAN": 1.75}, "at the conduction edge": {"HSE06": 2.74, "HISS": 2.86, "r²SCAN": 2.81}}}, "reaction_energy_at_mid-gap_eV": {"exchanging atoms with N₂ molecules and H₂ molecules": {"HSE06": 0.06, "HISS": -0.13, "r²SCAN": -0.27}, "from NH₃, giving off 1/2 H₂": {"HSE06": 1.17, "HISS": 1.09, "r²SCAN": 0.72}}, "effect on the gap of GaN": {"bare, it has a deep level in the gap; with the passivant, it has a deep level in the gap": ["HSE06", "HISS", "r²SCAN"], "bare, it has a deep level in the gap; with the passivant, it is neutral across the gap": ["TASK"]}, "lowest_held_charges_as_the_Fermi_level_rises_through_that_gap": {"bare": {"HSE06": ["+1", "0"], "HISS": ["+1", "0"], "TASK": ["+1", "0"], "r²SCAN": ["+1", "0"]}, "passivated": {"HSE06": ["+2", "0"], "HISS": ["+2", "0"], "TASK": ["0"], "r²SCAN": ["+2", "0"]}}, "charge_transition_levels_eV": {"bare": {"+1/0": {"HSE06": 2.92, "HISS": 3.4, "TASK": 2.41, "r²SCAN": 2.23}, "0/−1": {"HSE06": 3.53, "HISS": 4.13, "TASK": 3.28, "r²SCAN": 2.9}}, "passivated": {"+2/+1, which are never the lowest together in HSE06": {"HSE06": 1.19, "HISS": 1.53, "TASK": 0.2, "r²SCAN": 0.39}, "+2/0": {"HSE06": 0.76, "HISS": 1.16, "TASK": -0.01, "r²SCAN": 0.15}, "+1/0, which are never the lowest together in HSE06": {"HSE06": 0.34, "HISS": 0.78, "TASK": -0.22, "r²SCAN": -0.1}}}, "agreement_of_the_functionals": {"spread_of_the_binding_energy_at_mid-gap": "0.33 eV, or 23% of HSE06's binding energy", "all_give_the_reaction_with_the_elements_one_sign": false}, "bare_at_mid-gap_in_HSE06": [{"charge": "+1", "net_spin_moment_mu_B": 0, "atoms": [{"atom": "Ga150", "bonds_angstrom": {"N132": 1.87, "N135": 1.879, "N134": 1.885}, "bond_angles_degrees": [117.0, 117.3, 118.8], "iao_charge": 0.95, "iao_charge_in_the_clean_stack": 0.69}], "largest_move_of_a_host_atom_angstrom": {"within 5 Å": 0.34, "beyond": 0.14}, "included_correction_for_periodic_images_eV": 0.12}], "passivated_in_HSE06": [{"charge": "+2", "net_spin_moment_mu_B": 0, "atoms": [{"atom": "N276", "bonds_angstrom": {"H278": 1.026, "H277": 1.026, "N134": 1.478, "Ga150": 1.924}, "bond_angles_degrees": [99.5, 109.2, 111.2, 111.6, 112.2, 112.4], "iao_charge": -0.39}, {"atom": "H277", "bonds_angstrom": {"N276": 1.026}, "iao_charge": 0.32}, {"atom": "H278", "bonds_angstrom": {"N276": 1.026}, "iao_charge": 0.32}, {"atom": "Ga150", "bonds_angstrom": {"N132": 1.868, "N135": 1.9, "N276": 1.924, "O162": 2.05}, "bond_angles_degrees": [83.6, 103.1, 109.1, 115.2, 121.0, 125.2], "iao_charge": 0.98, "iao_charge_in_the_clean_stack": 0.69}, {"atom": "N134", "bonds_angstrom": {"N276": 1.478, "Ga149": 1.945, "Ga139": 1.96, "Ga119": 2.215}, "bond_angles_degrees": [98.1, 99.5, 101.9, 103.0, 121.4, 135.5], "iao_charge": -0.58, "iao_charge_in_the_clean_stack": -0.86}], "new_bonds_angstrom": {"N134–N276": 1.48, "Ga150–O162": 2.05, "Ga150–N276": 1.92, "N276–H277": 1.03, "N276–H278": 1.03}, "broken_bonds_angstrom": {"N134–Ga150": 2.84}, "largest_move_of_a_host_atom_angstrom": {"within 5 Å": 0.85, "beyond": 0.25}, "included_correction_for_periodic_images_eV": 0.48}, {"charge": "+1", "net_spin_moment_mu_B": 1, "atoms": [{"atom": "N276", "bonds_angstrom": {"H277": 1.021, "H278": 1.026, "Ga150": 1.898}, "bond_angles_degrees": [113.1, 116.7, 117.6], "iao_charge": -0.48}, {"atom": "H277", "bonds_angstrom": {"N276": 1.021}, "iao_charge": 0.32}, {"atom": "H278", "bonds_angstrom": {"N276": 1.026}, "iao_charge": 0.32}, {"atom": "Ga150", "bonds_angstrom": {"N276": 1.898, "N132": 1.903, "N135": 1.907, "N134": 1.949}, "bond_angles_degrees": [87.0, 104.2, 114.2, 115.2, 115.7, 117.0], "iao_charge": 0.89, "iao_charge_in_the_clean_stack": 0.69}, {"atom": "O154", "bonds_angstrom": {"Si238": 1.585, "Ga139": 1.826}, "bond_angles_degrees": [161.6], "iao_charge": -0.88, "iao_charge_in_the_clean_stack": -0.85}, {"atom": "Al235", "bonds_angstrom": {"O157": 1.702, "O203": 1.775, "O153": 1.794, "O185": 1.81}, "bond_angles_degrees": [97.5, 109.0, 109.4, 110.2, 110.2, 119.9], "iao_charge": 1.34, "iao_charge_in_the_clean_stack": 1.32}], "new_bonds_angstrom": {"Ga150–N276": 1.9, "O198–Al246": 2.19, "N276–H277": 1.02, "N276–H278": 1.03}, "broken_bonds_angstrom": {"O154–Al235": 3.0}, "largest_move_of_a_host_atom_angstrom": {"within 5 Å": 0.75, "beyond": 0.2}, "hirshfeld_spins": {"N276": 0.65, "O175": 0.14}, "hyperfine_couplings_MHz": [{"atom": "N276", "isotope": "N-14", "isotropic": 46.9, "principal_values": [7.1, 7.5, 126.2]}, {"atom": "O175", "isotope": "O-17", "isotropic": -69.7, "principal_values": [-122.1, -43.7, -43.4]}, {"atom": "Ga150", "isotope": "Ga-69", "isotropic": -99.9, "principal_values": [-104.0, -101.6, -94.1]}, {"atom": "H277", "isotope": "H-1", "isotropic": -54.2, "principal_values": [-100.4, -61.8, -0.2]}], "localised_orbitals": [{"eV": 1.69, "spin": "down", "filling": 0.0, "share_on_the_near_atoms": 0.93, "largest_shares": {"N276": 0.52, "O175": 0.13}}], "included_correction_for_periodic_images_eV": 0.14}, {"charge": "0", "net_spin_moment_mu_B": 0, "atoms": [{"atom": "N276", "bonds_angstrom": {"H278": 1.011, "H277": 1.019, "Ga150": 1.915, "Al170": 2.023}, "bond_angles_degrees": [92.0, 97.4, 100.8, 103.8, 104.6, 150.4], "iao_charge": -0.8}, {"atom": "H277", "bonds_angstrom": {"N276": 1.019}, "iao_charge": 0.29}, {"atom": "H278", "bonds_angstrom": {"N276": 1.011}, "iao_charge": 0.3}, {"atom": "Ga150", "bonds_angstrom": {"N276": 1.915, "N135": 1.946, "N132": 1.947, "N134": 1.965}, "bond_angles_degrees": [92.0, 107.9, 108.7, 110.7, 111.0, 125.3], "iao_charge": 0.89, "iao_charge_in_the_clean_stack": 0.69}, {"atom": "O154", "bonds_angstrom": {"Si238": 1.581, "Ga139": 1.815}, "bond_angles_degrees": [164.1], "iao_charge": -0.88, "iao_charge_in_the_clean_stack": -0.85}, {"atom": "Al235", "bonds_angstrom": {"O157": 1.706, "O203": 1.77, "O153": 1.796, "O185": 1.821}, "bond_angles_degrees": [95.9, 108.1, 108.7, 109.1, 113.0, 120.6], "iao_charge": 1.34, "iao_charge_in_the_clean_stack": 1.32}], "new_bonds_angstrom": {"Ga150–N276": 1.92, "Al170–N276": 2.02, "O198–Al246": 2.05, "N276–H277": 1.02, "N276–H278": 1.01}, "broken_bonds_angstrom": {"O154–Al235": 2.83}, "largest_move_of_a_host_atom_angstrom": {"within 5 Å": 0.81, "beyond": 0.22}, "included_correction_for_periodic_images_eV": 0.0, "near_atoms_angstrom": {"N276": [0.02, 0.13, 0.47], "H277": [-0.73, -0.55, 0.42], "H278": [0.87, -0.41, 0.42], "Ga150": [-0.17, 0.83, -1.31], "N134": [1.18, -0.4, -2.01], "Al170": [-0.19, 0.34, 2.47], "O164": [0.67, -2.61, 0.4], "Ga149": [0.72, -2.19, -1.45], "N132": [-1.95, 0.36, -1.94], "O175": [-0.9, 2.0, 1.81], "O161": [-2.2, -1.77, 0.43], "O154": [2.89, 0.1, 0.44], "O247": [-0.97, -1.33, 2.46], "Ga146": [-2.39, -1.45, -1.37], "O198": [1.59, 0.1, 2.74], "Ga139": [2.93, 0.14, -1.38], "N135": [0.22, 2.66, -1.85], "Al212": [-0.9, -2.86, 1.29], "Si238": [2.97, 0.49, 1.97], "Al265": [-2.7, -1.21, 2.08], "O244": [-3.03, 0.42, 2.35], "Ga117": [-1.95, 0.37, -3.9], "O153": [3.57, -2.75, 0.61], "Ga120": [0.25, 2.66, -3.85], "O203": [3.84, -0.69, 2.74], "Al235": [4.68, -1.75, 1.6], "O157": [-5.56, -1.14, 0.59], "O185": [5.43, -2.82, 2.87]}}], "hydrogen's_vibrations_in_r²SCAN": {"charge": "0", "stretches_with_only_that_bond's_atoms_moving_per_cm": [{"bond": "N276–H278", "length_angstrom": 1.013, "with_H": {"harmonic": 3518, "anharmonic_fundamental": 3367}, "with_D": {"harmonic": 2571, "anharmonic_fundamental": 2489}}]}, "higher_forms_with_the_passivant": {"charge 0": {"r²SCAN": [{"eV_higher": 0.03, "net_spin_moment_mu_B": 0, "new_bonds_angstrom": {"Ga150–N276": 1.93, "Al170–N276": 2.01, "O198–Al246": 2.03, "N276–H277": 1.01, "N276–H278": 1.02}, "broken_bonds_angstrom": {"O154–Al235": 2.63}}, {"eV_higher": 0.57, "net_spin_moment_mu_B": 0, "new_bonds_angstrom": {"Ga149–N276": 2.23, "Ga150–N276": 1.86, "N276–H277": 1.0, "N276–H278": 1.01}, "broken_bonds_angstrom": {"O154–Al235": 2.59}}]}}, "charges_tried_and_not_held_with_the_passivant": {"r²SCAN": {"+4": "a hole lay in the stack's own filled states, wholly or in part", "+3": "a hole lay in the stack's own filled states, wholly or in part"}}, "run_times": ["r²SCAN relaxation in our DFT code, 6 runs (274 to 277 atoms): 86 to 211 s each on 16 vCPUs (AMD EPYC, AMD EPYC 9755).", "search of the defect's forms with the learned potential PET-MAD, 3 runs (274 to 277 atoms): 142 to 376 s each on 16 vCPUs (AMD EPYC, Intel Xeon).", "r²SCAN single point with a search for lower states in our DFT code, 4 runs (274 to 275 atoms): 134 to 217 s each on 16 vCPUs (AMD EPYC).", "r²SCAN rough single points on the proposed forms in our DFT code, 6 runs (274 to 277 atoms): 28 to 320 s each on 16 vCPUs (AMD EPYC, AMD EPYC 9755, Intel Xeon).", "HSE06 relaxation in our DFT code (275 atoms): 426 s on 16 vCPUs (AMD EPYC).", "HSE06 single point with a search for lower states in our DFT code, 4 runs (274 to 275 atoms): 37 to 43 s each on one H200.", "HSE06 relaxation in our DFT code, 3 runs (274 atoms): 17 to 25 s each on one H200.", "HISS single point with a search for lower states in our DFT code, 2 runs (274 atoms): 55 to 69 s each on one H200.", "HISS single point with a search for lower states in our DFT code, 5 runs (274 to 277 atoms): 54 to 75 s each on one H100.", "TASK single point with a search for lower states in our DFT code, 4 runs (274 to 275 atoms): 131 to 207 s each on 16 vCPUs (AMD EPYC).", "r²SCAN relaxation in our DFT code, 24 runs (275 to 277 atoms): 12 to 32 s each on one H100.", "relaxations with a learned potential, and not DFT, 4 runs (277 atoms): 9 to 23 s each on one shared H100.", "r²SCAN single point with a search for lower states in our DFT code, 3 runs (277 atoms): 13 to 17 s each on one H100.", "HSE06 relaxation in our DFT code, 3 runs (277 atoms): 17 to 31 s each on one H100.", "HSE06 single point with a search for lower states in our DFT code, 3 runs (277 atoms): 39 to 46 s each on one H100.", "TASK single point with a search for lower states in our DFT code, 3 runs (277 atoms): 13 to 19 s each on one H100.", "r²SCAN displacements of hydrogen in our DFT code (277 atoms): 465 s on 16 vCPUs (AMD EPYC 9755)."]}